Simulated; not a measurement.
{"formula": "Y2BiSbO8", "space_group": "Cmmm", "property": "Bader charges", "method": {"name": "r²SCAN, with Bader's analysis of the density", "program": "our DFT code", "known_error": "In our tests on over 100 crystals, our DFT code's and VASP's mean charges of an element differed by 0.01 e in the median, and by about 0.3 e at most, in perchlorates, where our DFT code's match a calculation with all the electrons."}, "notes": ["Sites are numbered by element in the order of the structure's list, and are given only where an element's atoms differ by 0.05 e or more.", "A Bader charge is not an oxidation state: in a salt it's usually smaller, and in an alloy it also counts how the atoms share the space.", "Our own script averages the atoms' charges, and gives any maximum of the density on a bond between two like atoms of a non-metal or metalloid to those atoms.", "The values leave out spin–orbit coupling."], "values": {"mean_charges_e": {"Y": 2.28, "Bi": 2.61, "Sb": 3.05, "O": -1.28}, "charges_of_unlike_sites_e": {"O1": -1.25, "O2": -1.34, "O3": -1.26}, "mean_basin_volumes_Å3": {"Y": 12.3, "Bi": 13.3, "Sb": 9.5, "O": 14.8}}, "structure": {"cell": {"a": 6.912, "b": 7.223, "c": 6.652}, "sites": [["Y", "4k", 0, 0, 0.2558], ["Bi", "2b", 0.5, 0, 0], ["Sb", "2c", 0.5, 0, 0.5], ["O", "4g", 0.206, 0, 0], ["O", "4h", 0.2182, 0, 0.5], ["O", "8n", 0, 0.3181, 0.2629]], "relaxed_in": "r²SCAN", "starting_structure": "a calculated one from the Alexandria database"}, "ground_state": {"method": "r²SCAN", "program": "our DFT code", "energy_above_hull_meV_per_atom": 83, "magnetic_order": "none"}, "notes_on_the_results": {"notes": ["The remaining notes are on the crystal's structure and ground state.", "At its size, the gap in r²SCAN is typically 20 to 40% too narrow, by our tests, and can be under half the real one."]}, "run_times": {"this_property": ["Our DFT code, r²SCAN single point with Bader charges (12 atoms, 216 k-points): 17 s on 4 vCPUs (AMD EPYC)."]}}